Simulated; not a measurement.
{"formula": "Ca3YRhO6", "space_group": "R-3c", "property": "electric field gradients and quadrupole couplings", "method": {"name": "r²SCAN", "program": "dft", "known_error": "In our tests on 74 crystals, 83 quadrupole couplings of various elements lay typically 10% from the measured ones, and within 25% four times in five, though small ones can be far off."}, "notes": ["The gradients are for atoms at rest. Vzz is the tensor's principal value of largest size. A coupling is the size of eQVzz/h, for the isotope's tabulated quadrupole moment Q (Stone, IAEA, INDC(NDS)-0833, 2021).", "The remaining notes are on the crystal's structure and ground state.", "In our tests on compounds of Rh, Ir, Pd, Pt or Au with oxygen or a halogen, the gap in r²SCAN was typically 30 to 50% narrower than HSE06's, which may itself be too wide."], "caution": "Some of these results are doubtful; see the notes after them.", "values": {"sites": {"Ca": {"Vzz_1e21_V_per_m2": -1.23, "asymmetry": 0.88, "isotope": "43Ca", "quadrupole_coupling_size_MHz": 1.22, "highest_NQR_line_MHz": 0.239}, "Y": {"Vzz_1e21_V_per_m2": -15.6, "asymmetry": 0.0}, "Rh": {"Vzz_1e21_V_per_m2": 3.55, "asymmetry": 0.0}, "O": {"Vzz_1e21_V_per_m2": 7.78, "asymmetry": 0.26, "Vzz_axis": "towards a neighbouring Rh", "isotope": "17O", "quadrupole_coupling_size_MHz": 4.82, "highest_NQR_line_MHz": 1.43}}}, "structure": {"cell": {"a": 9.339, "c": 11.086}, "sites": [["Ca", "18e", 0.3682, 0, 0.25], ["Y", "6a", 0, 0, 0.25], ["Rh", "6b", 0, 0, 0], ["O", "36f", 0.0281, 0.1894, 0.3892]], "relaxed_in": "r²SCAN", "starting_structure": "a guess, made by putting other elements into a known structure and scaling its cell"}, "ground_state": {"method": "r²SCAN", "program": "dft", "energy_above_hull_meV_per_atom": 37, "magnetic_order": "none"}, "notes_on_the_results": {"notes": ["By Löwdin's projections, O's p orbital along the axis of Vzz holds 1.54 electrons, and the two across it 1.73 each on average. These counts move charge from anions to cations, so they compare only between sites with like neighbours, and to about 0.03 electron. In our tests an imbalance of under 0.2 electron followed the gradient poorly.", "Where the asymmetry is near 1, Vzz's sign and axis say little."]}, "run_times": {"this_property": ["r²SCAN single point with electric field gradients (22 atoms, 128 k-points): 12 s on 4 vCPUs (AMD EPYC).", "r²SCAN single point (22 atoms, 128 k-points): 21 s on 4 vCPUs (AMD EPYC).", "Together these used 2.2 vCPU-minutes."]}}